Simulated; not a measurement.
{"formula": "CuNbF6", "space_group": "Fm-3m", "property": "electric field gradients and quadrupole couplings", "method": {"name": "r²SCAN", "program": "dft", "known_error": "In our tests on 74 crystals, 83 quadrupole couplings of various elements lay typically 10% from the measured ones, and within 25% four times in five, though small ones can be far off."}, "notes": ["The gradients are for atoms at rest. Vzz is the tensor's principal value of largest size.", "The remaining notes are on the crystal's structure and ground state.", "r²SCAN puts Cu's and Ag's filled d levels too high, so such a compound's gap is typically 1 to 2 eV too narrow, and can close."], "structure": {"cell": {"a": 8.13}, "sites": [["Cu", "4a", 0, 0, 0], ["Nb", "4b", 0.5, 0.5, 0.5], ["F", "24e", 0.2643, 0, 0]], "relaxed_in": "r²SCAN", "starting_structure": "a calculated one from the Open Quantum Materials Database"}, "values": {"sites": {"Cu": {"Vzz_1e21_V_per_m2": 0.0}, "Nb": {"Vzz_1e21_V_per_m2": 0.0}, "F": {"Vzz_1e21_V_per_m2": 6.43, "asymmetry": 0.0, "Vzz_axis": "along ⟨100⟩ (towards a neighbouring Nb)"}}}, "ground_state": {"method": "r²SCAN", "program": "dft", "energy_above_hull_meV_per_atom": 46, "magnetic_order": "none"}, "notes_on_the_results": {"notes": ["Among the atoms of F, Vzz lies along 3 different directions.", "By Löwdin's projections, F's p orbital along the axis of Vzz holds 1.80 electrons, and the two across it 1.88 each on average. These counts move charge from anions to cations, so they compare only between sites with like neighbours, and to about 0.03 electron. In our tests an imbalance of under 0.2 electron followed the gradient poorly."]}, "run_times": {"this_property": ["r²SCAN single point with electric field gradients (8 atoms, 7×7×7 k-mesh): 7 s on 4 vCPUs (AMD EPYC).", "r²SCAN single point (8 atoms, 7×7×7 k-mesh): 6 s on 4 vCPUs (AMD EPYC).", "Together these used 52 vCPU-seconds."]}}